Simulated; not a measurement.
{"material": "amorphous Hf₄₄Nb₃₀Zr₁₆Ta₁₀ oxide", "family": "amorphous high-κ oxides", "design": {"base": "Hf", "second": "Ta", "second_percent": 10, "third": "Nb", "third_percent": 30, "fourth": "Zr", "fourth_percent": 16, "nitrogen": 0}, "nominal_atomic_percent": {"Hf": 13.75, "Nb": 9.38, "O": 68.75, "Ta": 3.12, "Zr": 5.0}, "method": "One cell of this glass, which learned potentials quenched from the melt and DFT then relaxed. One cell's values scatter about the glass's. Springs kept the hot anions from pairing. So fast a quench leaves more disorder than a real glass has, and the composition may really crystallise or unmix. VASP then calculated the cells in r²SCAN+rVV10 at one k-point, without spin. A cell counts as relaxed if no force is over 0.15 eV/Å. A learned potential proposes how the ions follow a strain or a field, and directions in which it slides are pinned. That can leave one cell's modulus a fifth too high. The moduli are Voigt's averages, an upper bound. Neighbours are counted within 1.32 times the cation's usual distance to its three nearest anions, and their means are over the cations. The mean bond length averages each kind of bond's median. The formation energy is from the elements' crystals and molecules, whose runs had their own cutoff and k-meshes, with no correction. The electrons' responses are plain r²SCAN's. The spectrum is of independent electrons on a finer mesh, with the empty bands raised by HSE06's shift. Tauc's line is fitted where α is 30,000 to 200,000 per cm, and no gap is given where it ends well below the cells' lowest transitions. The index is at 633 nm, from ε∞ in a finite field, with that spectrum's dispersion.", "check_against_measurements": {"summary": "Against measurements on dense films and bulk glasses of oxides and oxynitrides, this method's mean error, and its root-mean-square error in a change, were: density 1% low and 5% (45 cases); Young's modulus 18% low and 21% (29 cases); index 1% high and 3% (34 cases); dielectric constant κ 3% low and 37% (76 cases); Tauc gap 13% low and 23% (31 cases, and 1 with no value). Over amorphous materials of all sorts, they were 1% high and 2% for 50 bond lengths, and 1% high and 13% for 53 coordination numbers. No formation energy or thermal conductivity was compared.", "properties": {"density": {"bar": "met", "least_change_taken_as_resolved": "12%"}, "Young's modulus": {"bar": "missed, with an error in a change of 21% (23% among films), against a bar of 11% and 64% for predicting no change", "least_change_taken_as_resolved": "26%"}, "refractive index": {"bar": "missed, with an error in a change of 4.1% among films, against a bar of 3.5% and 19% for predicting no change", "least_change_taken_as_resolved": "7%"}, "dielectric constant κ": {"bar": "missed, with an error in a change of 37% (45% among films), against a bar of 15% and 90% for predicting no change", "least_change_taken_as_resolved": "57%"}, "Tauc gap": {"bar": "missed, with an error in a change of 23%, against a bar of 9% and 39% for predicting no change", "least_change_taken_as_resolved": "26%"}, "mean bond length": {"bar": "missed, with an error in a change of 2.7% among films, against a bar of 2% and 22% for predicting no change", "least_change_taken_as_resolved": "4%"}, "mean coordination number": {"bar": "missed, with an error in a change of 13% (15% among films), against a bar of 10% and 69% for predicting no change", "least_change_taken_as_resolved": "17%"}}}, "atoms_in_the_cell": {"Hf": 14, "Nb": 9, "O": 68, "Ta": 3, "Zr": 5}, "density_g_per_cm3": 7.215, "youngs_modulus_gpa": 132.03, "mean_coordination": 6.355, "mean_bond_length_angstrom": 2.074, "formation_energy_ev_per_atom": -3.372, "static_dielectric_constant": 20.159, "refractive_index": 2.164, "tauc_gap_ev": 4.301, "bulk_modulus_gpa": 116.84, "shear_modulus_gpa": 50.329, "electronic_dielectric_constant": 4.501, "hse06_gap_between_levels_at_gamma_ev": 3.848, "failures": [], "structure_from_the_learned_potential": {"cubic_cell_side_angstrom": 10.785, "positions_angstrom": {"Hf": [[7.82, 10.117, 10.691], [8.957, 1.053, 5.394], [3.8, 2.167, 6.195], [9.842, 4.433, 2.429], [1.375, 5.495, 9.933], [1.072, 4.845, 5.089], [7.392, 8.908, 4.852], [2.375, 4.373, 1.928], [8.798, 6.149, 5.749], [2.813, 2.095, 9.851], [3.341, 7.161, 3.254], [3.803, 9.691, 5.149], [6.648, 3.878, 6.636], [7.348, 6.992, 1.098]], "Nb": [[3.973, 9.932, 8.449], [9.28, 9.424, 7.766], [0.587, 10.536, 9.695], [0.708, 2.096, 7.305], [2.384, 9.769, 1.375], [7.67, 2.181, 1.596], [5.841, 4.394, 3.515], [0.265, 8.248, 4.879], [4.239, 7.206, 10.538]], "O": [[6.969, 7.57, 6.259], [6.107, 2.746, 2.729], [7.752, 2.476, 5.788], [5.284, 2.602, 7.585], [6.337, 8.789, 0.393], [0.229, 6.629, 5.882], [1.93, 7.982, 1.757], [10.547, 9.597, 5.918], [0.402, 9.692, 0.686], [2.628, 5.633, 6.308], [10.619, 1.278, 4.105], [9.468, 10.575, 9.478], [1.771, 5.94, 3.491], [7.009, 8.177, 2.909], [6.994, 0.725, 9.56], [1.96, 3.625, 0.033], [2.617, 2.673, 7.891], [5.671, 9.88, 4.388], [10.644, 4.536, 9.059], [0.64, 1.655, 9.269], [9.048, 7.755, 4.628], [10.601, 8.743, 3.03], [7.458, 3.237, 8.519], [3.491, 9.116, 10.56], [3.476, 0.892, 4.494], [3.239, 8.687, 6.925], [3.019, 6.484, 8.88], [4.479, 3.075, 10.258], [0.331, 9.209, 8.395], [9.236, 3.508, 0.7], [9.845, 4.998, 4.421], [8.496, 10.536, 3.843], [0.59, 5.367, 1.209], [8.064, 10.192, 6.368], [2.459, 3.281, 5.02], [9.12, 6.267, 1.94], [8.854, 8.529, 0.809], [4.513, 0.734, 9.379], [3.1, 5.879, 0.525], [8.212, 6.193, 10.045], [4.387, 0.118, 6.787], [2.101, 8.602, 4.474], [9.957, 0.988, 7.162], [0.486, 7.202, 10.164], [4.098, 5.118, 3.041], [5.848, 6.385, 10.24], [1.666, 1.159, 6.037], [4.317, 7.495, 4.982], [0.115, 3.596, 6.453], [7.105, 5.078, 4.911], [5.4, 5.775, 7.383], [6.621, 0.385, 1.493], [9.03, 0.733, 1.137], [5.088, 3.486, 5.256], [2.163, 0.515, 0.194], [4.682, 7.514, 1.7], [9.144, 7.611, 7.437], [1.472, 0.16, 2.703], [4.977, 8.186, 8.646], [8.657, 2.835, 3.032], [6.687, 5.385, 2.191], [3.715, 9.613, 2.771], [6.925, 3.104, 0.147], [7.695, 8.945, 8.891], [8.022, 5.329, 7.456], [2.874, 2.462, 2.384], [2.273, 10.598, 8.577], [0.811, 3.568, 3.167]], "Ta": [[3.822, 6.774, 7.059], [1.84, 1.8, 3.813], [5.968, 2.254, 9.394]], "Zr": [[10.127, 10.662, 2.614], [10.624, 7.509, 1.198], [8.783, 4.334, 9.653], [7.037, 7.049, 8.31], [5.707, 9.508, 2.234]]}}, "structure_relaxed_by_dft": {"cubic_cell_side_angstrom": 10.766, "positions_angstrom": {"Hf": [[7.81, 10.092, 10.672], [8.923, 1.071, 5.372], [3.791, 2.175, 6.187], [9.827, 4.422, 2.416], [1.403, 5.497, 9.903], [1.062, 4.831, 5.082], [7.39, 8.891, 4.841], [2.379, 4.35, 1.903], [8.781, 6.127, 5.737], [2.801, 2.076, 9.829], [3.33, 7.134, 3.248], [3.779, 9.714, 5.131], [6.614, 3.9, 6.645], [7.331, 6.972, 1.111]], "Nb": [[3.977, 9.922, 8.428], [9.26, 9.428, 7.741], [0.59, 10.51, 9.674], [0.707, 2.092, 7.294], [2.38, 9.749, 1.383], [7.659, 2.174, 1.585], [5.827, 4.368, 3.515], [0.259, 8.217, 4.862], [4.238, 7.187, 10.504]], "O": [[6.954, 7.568, 6.259], [6.086, 2.726, 2.726], [7.715, 2.484, 5.802], [5.251, 2.624, 7.583], [6.322, 8.764, 0.389], [0.207, 6.602, 5.88], [1.934, 7.953, 1.761], [10.512, 9.583, 5.873], [0.417, 9.659, 0.685], [2.607, 5.62, 6.318], [10.596, 1.281, 4.1], [9.458, 10.551, 9.452], [1.756, 5.926, 3.489], [7.009, 8.161, 2.898], [7.017, 0.757, 9.561], [1.954, 3.616, 0.009], [2.596, 2.682, 7.877], [5.647, 9.826, 4.389], [10.652, 4.527, 9.027], [0.619, 1.646, 9.261], [9.027, 7.724, 4.606], [10.585, 8.711, 3.016], [7.426, 3.263, 8.511], [3.482, 9.098, 10.548], [3.476, 0.905, 4.482], [3.244, 8.701, 6.923], [3.04, 6.484, 8.878], [4.457, 3.068, 10.264], [0.354, 9.222, 8.336], [9.213, 3.495, 0.696], [9.826, 4.982, 4.398], [8.469, 10.521, 3.831], [0.59, 5.352, 1.2], [8.041, 10.189, 6.353], [2.446, 3.278, 5.02], [9.099, 6.251, 1.939], [8.847, 8.52, 0.806], [4.532, 0.732, 9.367], [3.089, 5.867, 0.541], [8.226, 6.199, 10.035], [4.389, 0.142, 6.773], [2.108, 8.566, 4.49], [9.936, 0.975, 7.136], [0.494, 7.198, 10.131], [4.084, 5.102, 3.033], [5.851, 6.362, 10.227], [1.668, 1.141, 6.023], [4.303, 7.429, 5.009], [0.082, 3.57, 6.421], [7.087, 5.077, 4.91], [5.398, 5.753, 7.372], [6.627, 0.369, 1.498], [9.032, 0.725, 1.123], [5.068, 3.489, 5.245], [2.162, 0.517, 0.217], [4.684, 7.495, 1.703], [9.14, 7.609, 7.437], [1.469, 0.147, 2.715], [4.976, 8.174, 8.629], [8.646, 2.811, 3.033], [6.679, 5.361, 2.192], [3.7, 9.581, 2.79], [6.894, 3.122, 0.167], [7.67, 8.956, 8.867], [8.027, 5.326, 7.457], [2.859, 2.442, 2.36], [2.287, 10.637, 8.574], [0.812, 3.552, 3.161]], "Ta": [[3.841, 6.776, 6.991], [1.811, 1.805, 3.808], [5.951, 2.266, 9.389]], "Zr": [[10.105, 10.629, 2.604], [10.611, 7.476, 1.188], [8.786, 4.338, 9.623], [7.043, 7.05, 8.303], [5.691, 9.483, 2.228]]}}, "run_times": ["melt and quench on the learned potential PET-MAD-S 1.6 (with VASP's single points, to correct its pressure), 6 runs (96 to 99 atoms): 4,127 to 12,843 s each on 4 vCPUs (AMD EPYC, Intel Xeon).", "r²SCAN+rVV10 relaxation in VASP, 6 runs (96 to 99 atoms): 256 to 2,530 s each on 16 vCPUs (AMD EPYC, Intel Xeon).", "r²SCAN response to a field in VASP, 4 runs (96 to 99 atoms): 1,507 to 3,408 s each on 16 vCPUs (AMD EPYC, Intel Xeon).", "r²SCAN+rVV10 force constants in VASP, 4 runs (96 to 99 atoms): 522 to 1,183 s each on 16 vCPUs (AMD EPYC, Intel Xeon).", "r²SCAN+rVV10 elastic constants in VASP, 5 runs (96 to 99 atoms): 623 to 1,358 s each on 16 vCPUs (AMD EPYC, Intel Xeon).", "HSE06 levels in VASP, 4 runs (96 to 99 atoms): 148 to 311 s each on 16 vCPUs (AMD EPYC, Intel Xeon).", "r²SCAN optical spectrum in VASP, 4 runs (96 to 99 atoms): 500 to 960 s each on 16 vCPUs (AMD EPYC, Intel Xeon).", "r²SCAN response to a field in VASP (again, by damped steps, as the Born charges had missed their sum rule) (99 atoms): 7,185 s on 16 vCPUs (AMD EPYC).", "r²SCAN+rVV10 elastic constants in VASP, with no result: 769 s on 16 vCPUs (AMD EPYC)."]}